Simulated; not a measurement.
{"formula": "Ga5Al2", "space_group": "C2/c", "property": "optical response and colour of a metal", "method": {"name": "r²SCAN", "program": "dft", "known_error": "In our tests on 21 metals, its reflectance near 633 nm missed the measured one by 4 percentage points in the median, but by 19 to 28 in copper, TiN and AuAl₂, and in an earlier test by 38 in VN."}, "notes": ["The spectrum is that of independent particles, without local fields or spin–orbit coupling. The free electrons' damping isn't calculated, but taken as 0.1 eV. The transitions between bands are smeared by 0.1 eV, and their lifetimes, which would smooth peaks and dips, are left out.", "A reflectance is a flat surface's at normal incidence, and the colour is that of its mirror reflection in daylight. They and ε are means over polarisations. The film is free-standing and has that mean ε, and the sunlight is AM1.5G. The sphere is far smaller than the wavelength, and a value for a range is a mean over photon energy. The dip is the lowest clear local minimum from 390 to 750 nm, and its place is only rough.", "The lowest plasmon is taken as the first energy at which ε₁ rises through zero with an ε₂ under 2, or under 5 if that zero is sharp. The strongest peak of energy loss can lie far higher. Over 8 eV ε₁ often grazes zero, so the plasmon can be many eV wide, and another zero could have counted. Its energy hasn't been tested against measurement."], "values": {"unscreened_plasma_energy_of_free_electrons_eV": 8.89, "least_unscreened_plasma_energy_over_polarisations_eV": 7.9, "polarisation_of_plasmon_and_onset": "in the direction in which the crystal conducts best", "lowest_plasmon_eV": 14.09, "interband_onset_eV": null, "reflectance_percent": {"450 nm": 86, "550 nm": 83, "633 nm": 82, "650 nm": 82}, "permittivity_at_633_nm": {"ε1": -37, "ε2": 33}, "dip_in_reflectance": {"wavelength_nm": 650, "reflectance_percent": 82}, "interband_ε2": {"0.5 eV": 162, "0.75 eV": 97, "1 eV": 58, "1.25 eV": 44, "1.5 eV": 39, "2 eV": 31, "3 eV": 10, "5 eV": 1.7}, "plasmonic_quality_−ε1/ε2_at_633_nm": 1.1, "colour_CIELAB": {"L*": 93, "a*": 0, "b*": -2, "C*": 2}, "sunlight_absorbed_by_an_opaque_piece_percent": 14, "daylight_through_a_10_nm_film_percent": 8, "width_of_hyperbolic_range_eV": 0.0, "absorption_of_a_small_sphere_in_water_um2_per_um3": {"400 to 700 nm": 3.9, "700 to 1350 nm": 1.4}, "mean_interband_ε2_from_800_to_2500_nm": 71}, "structure": {"cell": {"a": 11.897, "b": 4.235, "c": 9.992, "beta": 95.49}, "sites": [["Ga", "4e", 0, 0.1176, 0.25], ["Ga", "8f", 0.1403, 0.1259, 0.971], ["Ga", "8f", 0.2146, 0.3677, 0.325], ["Al", "8f", 0.0696, 0.3812, 0.6141]], "relaxed_in": "r²SCAN", "starting_structure": "a calculated one from the Alexandria database"}, "ground_state": {"method": "r²SCAN", "program": "dft", "energy_above_hull_meV_per_atom": 112, "magnetic_order": "none"}, "notes_on_the_results": {"notes": ["The free electrons' plasma energy is 8.89 eV (9.6 at 8° from c, 9.1 nearly perpendicular to the bc plane and 7.9 along b). The plasmon is given for light polarised in the direction in which the crystal conducts best. With the transitions between bands, the lowest plasmon lies at 14.09 eV, where that polarisation's ε₁ rises through zero and ε₂, with the free electrons' part, is 0.11.", "For light polarised in the direction in which the crystal conducts best, the ε₂ of the transitions between bands is already over 1 at 0.3 eV, the lowest energy that is looked at, so no onset is given. A clear window, in which it stays under 1 just above the plasmon, is looked for only where the plasmon lies under 5 eV.", "At 633 nm, by axis, ε is −51 + 33i at 35° from a, −45 + 25i at 30° from c and −16 + 41i along b. Depending on the polarisation, the reflectance runs from 71 to 87%, a contrast of 16 points.", "The absorption of a small sphere of it in water has no strong, clear peak between 0.5 and 5 eV, but rises to 29 μm² per μm³ by 5 eV. The sphere's plasmon needs ε₁ near −3.5 and a small ε₂."]}, "run_times": {"this_property": ["r²SCAN single point with independent-particle optics (14 atoms, 240 k-points, 60-point k-mesh for the optics, 148 bands, k·p interpolation between the k-points): 84 s on 16 vCPUs (AMD EPYC)."]}}